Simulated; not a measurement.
{"formula": "K3InPu2O9", "space_group": "P-3m1", "property": "effective masses", "method": {"name": "r²SCAN without spin–orbit coupling or phonons, as the bare bands' conductivity masses, averaged over each edge's carriers at 300 K", "program": "The DFT code and BoltzTraP2 26.3.1"}, "notes": ["A carrier's mass is the harmonic mean over directions.", "The distance to the next band is the least at one k-point, among the states within 0.1 eV of the edge.", "A density-of-states mass is that of one band with both spins which would hold as many carriers.", "The moments are held in their order, which a real crystal may have lost at 300 K. Another order, even of nearly the same energy, can halve or double a heavy mass.", "In reality an actinide's 5f bands are much changed by spin–orbit coupling and by correlation, which are left out, so the figures for any edge that is made of them are only a rough guide.", "The remaining notes are on the crystal's structure and ground state.", "A partly filled 5f shell has several states in r²SCAN, and a calculation can end in one that is up to 0.1 eV per atom above the lowest, with another gap and another ranking of the magnetic orders.", "r²SCAN puts the filled 5f levels of plutonium too high and the empty ones too low, so the real gap may be much wider than r²SCAN's, as it was by 1.5 to 2 eV in our tests of three dioxides.", "With spin–orbit coupling a gap in r²SCAN is usually too narrow, so it needn't be nearer the real one than the gap without.", "r²SCAN can choose the wrong magnetic order, or give one to a crystal that really has none."], "caution": "Some of these results are doubtful; see the notes after them.", "values": {"electron_mass_mₑ": 12, "electron_masses_by_direction_mₑ": {"in the ab plane": 18, "along c": 6.8}, "electron_density_of_states_mass_mₑ": 8.7, "effective_density_of_conduction_states_at_300_K_per_cm3": 6.4e+20, "conduction_bottom_at": "H", "distance_to_the_next_conduction_band_of_its_spin_eV": 0.01, "distance_to_the_conduction_bottom_of_the_other_spin_eV": 0.08, "hole_mass_mₑ": 12, "hole_masses_by_direction_mₑ": {"in the ab plane": 16, "along c": 7.7}, "hole_density_of_states_mass_mₑ": 9.6, "effective_density_of_valence_states_at_300_K_per_cm3": 7.5e+20, "valence_top_at": "M", "distance_to_the_next_valence_band_of_its_spin_eV": 0.03, "distance_to_the_valence_top_of_the_other_spin_eV": 0.92}, "structure": {"cell": {"a": 5.936, "c": 7.294}, "sites": [["K", "1a", 0, 0, 0], ["K", "2d", "1/3", "2/3", 0.3397], ["In", "1b", 0, 0, 0.5], ["Pu", "2d", "1/3", "2/3", 0.8266], ["O", "3e", 0.5, 0, 0], ["O", "6i", 0.1714, 0.8286, 0.6726]], "relaxed_in": "r²SCAN", "starting_structure": "a calculated one from the Alexandria database"}, "ground_state": {"method": "r²SCAN", "program": "dft", "energy_above_hull_meV_per_atom": 61, "magnetic_order": "ferrimagnetic"}, "notes_on_the_results": {"notes": ["HSE06 puts the conduction bottom at L, so the electrons' masses may differ from these.", "The gap of these bands, 0.90 eV, is well under HSE06's, 2.37, so their edges may be other states than the real ones, or have other shapes.", "The remaining notes are on the crystal's structure and ground state.", "The ground state's moments on plutonium are the spins alone, without the orbital moments that spin–orbit coupling brings. The real moments on plutonium, and their order, may be quite different, or they may vanish.", "In its magnetic order, a distortion shifts atoms by up to 0.10 Å, which is averaged out in the structure that is given."], "on_the_method": {"known_error": "We have no test on magnets or on bands as narrow as its electrons' and holes', whose masses depend strongly on the functional, and whose real carriers often hop as small polarons."}}, "run_times": {"this_property": ["r²SCAN single point with band energies, 4 runs (15 atoms, 240 k-points, spin-polarised): from 45 s (bands at 38 k-points) to 2.8 min (bands at 320 k-points) on 16 vCPUs (Intel Xeon), summing to 7.7 min.", "BoltzTraP2, band interpolation and Boltzmann transport (15 atoms, 13 bands, 180 irreducible k-points): 7 s on 4 vCPUs (AMD EPYC).", "Together these used 2.1 vCPU-hours."]}}